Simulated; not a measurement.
{"formula": "Ba2GaSn2", "space_group": "C2/m", "property": "relaxed structure and formation energy", "method": {"name": "r²SCAN", "program": "dft", "known_error": "On alloys and other crystals with few anions or none in our tests, it missed measured formation enthalpies by 0.05 eV per atom and volumes by 1.5% on average. Its competing phases and elements may have used any of our builds. Put on one zero, their energies agreed within 0.13 meV per atom in nine of ten, but about one magnetic run in fifty ended in another state."}, "notes": ["A learned potential took the relaxation's first steps, and DFT finished it. No distortion of lower symmetry was looked for, except any that an order of spins or orbitals brings, so the crystal may be unstable against one.", "The values with spin–orbit coupling rest on a further run, with no atom moved. All the others leave it out.", "The hull is built from a list of measured and predicted phases of these elements, in the same method. Most of those were relaxed by a learned potential and then loosely by DFT, which in a few left the potential's cell as it was.", "The states at the Fermi level are averaged over about 0.1 eV.", "A label such as Ba1 counts that element's sites, in the structure's order.", "The formation energy is relative to bcc Ba, α-Ga and grey Sn.", "Our list of phases has no other structure of this formula, so none was compared.", "r²SCAN puts grey tin, the reference for Sn, about 0.1 eV per atom too far below white tin, the metal (against the real difference in Mehl et al., arXiv:2010.07168). So a metal's formation energy can be about 0.1 eV too high for each Sn atom, as our fit to measured intermetallics also finds, with a wide scatter. That changes its energy above the hull only where elemental Sn is a competing phase."], "values": {"formation_energy_eV_per_atom": -0.685, "energy_above_hull_meV_per_atom": 57, "cohesive_energy_eV_per_atom": 3.37, "band_gap_eV": 0.0, "states_at_fermi_level_per_eV_per_atom": 0.32, "unenhanced_sommerfeld_coefficient_mJ_per_K2_per_mol_of_atoms": 0.75, "density_g_per_cm3": 5.69, "volume_Å3_per_atom": 33.95, "magnetic_order": "none", "formation_energy_with_spin_orbit_eV_per_atom": -0.687, "band_gap_with_spin_orbit_eV": 0.0, "states_at_fermi_level_with_spin_orbit_per_eV_per_atom": 0.31, "dimensions_of_bonding": 3, "is_polar": false, "nearest_neighbours_Å": {"Ga–Sn": 2.81, "Ba–Sn": 3.36, "Ba–Ga": 3.53}, "neighbours": {"Ba1": "4 Ga (2 at 3.53, 1 at 3.97 and 1 at 3.99 Å), 7 Sn at 3.56 to 3.87 Å and 4 Ba (1 at 3.82, 1 at 4.36 and 2 at 4.48 Å)", "Ba2": "6 Sn at 3.36 to 3.81 Å, 2 Ga at 3.67 Å and 6 Ba at 4.20 to 4.53 Å", "Ga": "4 Sn (1 at 2.81, 1 at 2.86 and 2 at 2.89 Å) and 6 Ba at 3.53 to 3.99 Å", "Sn1": "3 Ga (1 at 2.81 and 2 at 2.89 Å) and 6 Ba at 3.36 to 3.87 Å", "Sn2": "1 Ga at 2.86 Å, 1 Sn at 3.05 Å (Ga–Sn–Sn 110°) and 7 Ba at 3.54 to 3.81 Å"}, "lowest_mixture_of_other_formulas": [{"formula": "BaGaSn", "space_group": "P6_3/mmc", "share_of_atoms": 0.6, "formation_energy_eV_per_atom": -0.673, "structure_is_by_analogy": true}, {"formula": "BaSn", "space_group": "Cmcm", "share_of_atoms": 0.4, "formation_energy_eV_per_atom": -0.846, "structure_is_from": "the Materials Project"}], "energy_above_that_mixture_meV_per_atom": 57}, "structure": {"cell": {"a": 12.956, "b": 4.971, "c": 11.916, "beta": 117.79}, "sites": [["Ba", "4i", 0.0001, 0, 0.1603], ["Ba", "4i", 0.1824, 0, 0.6106], ["Ga", "4i", 0.3045, 0, 0.156], ["Sn", "4i", 0.3221, 0, 0.9298], ["Sn", "4i", 0.4784, 0, 0.6153]], "relaxed_in": "r²SCAN", "before_relaxation": {"source": "a calculated one from the Alexandria database", "space_group": "C2/m", "cell": {"a": 12.927, "b": 5.013, "c": 12.009, "beta": 117.7}, "sites": [["Ba", "4i", 0.0008, 0, 0.1634], ["Ba", "4i", 0.1838, 0, 0.6116], ["Ga", "4i", 0.303, 0, 0.1571], ["Sn", "4i", 0.3264, 0, 0.932], ["Sn", "4i", 0.4767, 0, 0.6137]]}}, "notes_on_the_results": {"notes": ["No moments survive from a start with parallel spins."]}, "run_times": {"relaxation_and_ground_state": ["The learned potential PET-MAD, first guess at the structure, which DFT may not use (10 atoms): 12 s on 4 vCPUs (AMD EPYC).", "r²SCAN single point, 2 runs (10 atoms): 14 s (108 k-points, light settings) and 19 s (30 k-points, spin-polarised) on 4 vCPUs (AMD EPYC).", "r²SCAN single point, 2 runs (10 atoms): 11 s (108 k-points, spin-polarised, light settings) and 15 s (288 k-points) on 16 vCPUs (AMD EPYC).", "r²SCAN relaxation (10 atoms, 144 k-points, 6 steps): 16 s on 16 vCPUs (AMD EPYC).", "r²SCAN single point with band energies (10 atoms, 144 k-points, bands at 218 k-points): 19 s on 16 vCPUs (AMD EPYC).", "r²SCAN single point with density of states (10 atoms, 81 k-points, 648-point k-mesh for the density of states): 15 s on 16 vCPUs (AMD EPYC).", "r²SCAN+SOC single point with density of states (10 atoms, 81 k-points, 648-point k-mesh for the density of states): 70 s on 16 vCPUs (AMD EPYC).", "Together these used 42 vCPU-minutes."]}}